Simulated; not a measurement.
{"property": "adsorption energy", "adsorbate": "SiMe2Cl2", "adsorbate_name": "dichlorodimethylsilane", "adsorbate_formula": "C2H6Cl2Si", "surface": "bare Ir(111)", "series": ["Adsorption of the methylchlorosilanes on bare Ir(111), changing the number of Cl", "Adsorption of SiMe2Cl2 on the close-packed faces of bare metals, changing the metal"], "definition": "The energy of the slab with one adsorbate, less those of the relaxed clean slab and the free adsorbate, so that a negative one means binding. It has no zero-point, thermal or spin–orbit term.", "method": "Plane-wave PAW DFT, with a dipole correction and Gaussian smearing of 0.2 eV, extrapolated to none. r²SCAN+rVV10 relaxed the slabs at a cutoff of 570 eV with a shifted 2×2 mesh, and their energies are single points with a shifted 3×3 mesh. rev-vdW-DF2 and vdW-DF2 each relaxed the lowest structure and its references again, with no search of its own (so a looser form may be lower in it) and with the slab scaled to its own lattice, at 510 eV (570 for vdW-DF2). The free adsorbate is in a box, at Γ with 0.01 eV of smearing, relaxed from a conformer that the learned potential OrbMol chose. The DFT code's cutoffs are the middle of a smooth edge, and its single points have its search for lower electronic states. The slab's runs have no spin.", "slab": "The slab was cut from the bulk crystal, with 4 atomic layers. The lowest 2 are held at the bulk's places. Its cell has 64 Ir, and one adsorbate on one side, which is 0.98 per nm².", "search": "The learned potential PET-MAD with D3 and another learned potential proposed poses from 240 starts and 48 further moves. DFT took a few steps in 11 trials, and went on to relax 5. The search was for the whole molecule, and didn't look for its reactions, whose products may lie much lower. Starts were put in contact, so a barrier may lie between the gas and a structure here.", "known_errors": "Against 16 measured energies of NH₃ and small organic molecules on Cu, Ag, Au and Pt, r²SCAN+rVV10 failed our check. It missed them by 0.22 eV on average (31% of their mean), always binding too strongly, and changes between like cases by 0.22 eV (42%). The other methods' errors in the energies were 11% in rev-vdW-DF2, 34% in vdW-DF2 and 55% in RPBE (4 cases). None of those adsorbates had Cl or Si. Against the RPA on its own structures, on Cu, Ru, Mo and TiN, r²SCAN+rVV10 bound molecules more strongly by 0.42 eV on average (44%, in 38 cases), and atoms and radicals by 0.45 eV (12%, in 17). rev-vdW-DF2 did so by 21% and 13%. In 70 random cases, two searches that were at least as thorough as this one differed by over 0.05 eV in five (by up to 1.2 eV, or about 50%), and in a sixth only one of them found a minimum with the molecule whole. So a lower structure is missed in a few per cent or more. In 25 cases, 1.3 to 2 times the area moved the energy by 0.02 eV on average (1%), and 0.19 at most. On ten metallic faces two more held layers moved CO's and O's energies by 0.06 eV on average (2%), and by 0.13 at most. ", "adsorption_energy_eV": {"r²SCAN+rVV10": -0.71, "rev-vdW-DF2": -0.55, "vdW-DF2": -0.44}, "lower_product_from_another_start": {"about": "So in r²SCAN+rVV10 the whole adsorbate is at best metastable. The barrier to this wasn't calculated and may be high, and other products may lie lower.", "binding": "It is split into C2H6ClSi (bonded to the surface's Ir) and Cl (bonded to the surface's Ir). Within the adsorbate 1 Si–Cl bond opened."}, "log10_of_the_desorption_rate_per_s": {"about": "Only an estimate, which takes the binding energy for the barrier. Its prefactor of 1e16 per second is assumed, and could be off by two or three powers of ten. Each 0.1 eV of error in the energy is about another, and r²SCAN+rVV10 mostly binds too strongly, so the true rate is probably higher, and may lie outside the range. A reaction may come first.", "150 °C": {"r²SCAN+rVV10": 8, "range_over_the_functionals": [8, 11]}, "300 °C": {"r²SCAN+rVV10": 10, "range_over_the_functionals": [10, 12]}}, "in_r²SCAN+rVV10": {"geometry": {"about": "A bond here is a distance within 0.4 Å of the sum of two covalent radii, or 0.3 Å with H.", "binding": "1 of its Cl is bonded to 1 Ir of the surface.", "bonds_to_the_surface": {"adsorbate Cl (which had bonds to 1 Si) to surface Ir": {"ang": [2.62], "bond_index_ICOBI": [0.18]}}, "height_of_its_lowest_Cl_over_the_outermost_Ir_ang": 2.65, "its_most_changed_bonds_free_and_adsorbed_ang": {"Si–Cl": [[2.058, 2.123], [2.059, 2.052]]}, "largest_move_in_the_slab_but_for_H_ang": {"Ir": 0.06}, "shortest_distance_to_its_periodic_images_ang": 5.97}, "parts_of_the_energy_eV": {"straining_the_slab": 0.04, "straining_the_adsorbate": 0.06, "between_its_periodic_images_without_the_slab": -0.01, "joining_the_two_in_those_shapes": -0.8}, "rVV10's_term_within_the_whole_eV": -0.5, "bader_charges_e": {"net_on_the_adsorbate's_atoms": 0.07, "at_its_closest_bonds_before_and_after": {"adsorbate Cl (which had bonds to 1 Si)": [-0.79, -0.71], "surface Ir": [-0.07, 0.02]}}, "dipole_of_the_free_adsorbate_debye": 2.35, "work_function_clean_and_covered_eV": [5.63, 5.01], "d_band_centre_of_the_clean_site_from_the_fermi_level_eV": {"Ir": -2.32}, "other_relaxed_structures": [{"binding": "Its Cl is near enough to the surface's Ir for a long or partial bond.", "closest_bonds": ["adsorbate Cl (which had bonds to 1 Si) to surface Ir, 2.90 Å"], "energy_from_the_same_zero_eV": -0.69}], "structure": {"about": "In Å, from the slab's nearest atom, with z along the outward normal.", "cell_ang": [[10.844, 0.0, 0.0], [-5.422, 9.391, 0.0], [0.0, 0.0, 28.0]], "adsorbate": ["Si 1.22 0.71 3.83", "C 1.25 2.53 3.55", "H 1.89 3.01 4.29", "H 1.64 2.77 2.56", "H 0.25 2.96 3.63", "C 2.80 -0.18 3.56", "H 3.20 0.04 2.56", "H 2.67 -1.26 3.64", "H 3.55 0.14 4.29", "Cl -0.27 -0.15 2.60", "Cl 0.52 0.31 5.72"], "nearest_atoms_of_the_slab": ["Ir 0.00 0.00 0.00", "Ir 2.72 0.00 -0.06", "Ir 1.36 2.36 -0.06", "Ir 2.71 4.70 -0.06", "Ir 5.42 0.00 -0.06", "Ir 4.07 2.35 -0.06", "Ir -2.73 0.00 -0.06", "Ir -1.37 -2.36 -0.07", "Ir 4.07 -2.35 -0.06", "Ir 0.00 4.70 -0.06", "Ir -1.36 2.37 -0.06", "Ir 1.36 -2.36 -0.06"]}}, "as_the_other_functionals_relaxed_it": {"rev-vdW-DF2": {"lattice_longer_by_percent": 0.6, "bond_from_its_Cl_to_Ir_ang": 2.67}, "vdW-DF2": {"lattice_longer_by_percent": 4.0, "binding": "No atom of it is within bonding distance of the surface, and it has no ordinary hydrogen bond.", "distance_from_its_Cl_to_Ir_ang": 3.34}}, "orbital_levels_from_the_vacuum_eV": {"about": "An empty level within 1.2 eV of the vacuum is left out.", "r²SCAN+rVV10": {"free_adsorbate": {"highest_filled": -7.6}}}, "runs_below": "They are those on the slab with its adsorbate, and any that ran out of memory. The references' had like inputs, and are left out with their warnings. The first steps were stopped after six on purpose, which the DFT code can call a failure.", "run_times": ["relaxations with a learned potential, and not DFT (75 atoms): 24 s on one shared H100.", "search for poses with the learned potential PET-MAD-S 1.6.0 and D3 (75 atoms): 527 s on 16 vCPUs (Intel Xeon).", "r²SCAN+rVV10 first steps from several poses in the DFT code, 4 runs (75 atoms): 189 to 2,069 s each on 8 vCPUs (AMD EPYC, Intel Xeon).", "r²SCAN+rVV10 relaxation, 5 runs (75 atoms): 83 to 1,592 s each on 8 vCPUs (AMD EPYC, Intel Xeon).", "r²SCAN+rVV10 single point, 3 runs (75 atoms): 329 to 2,721 s each on 8 vCPUs (AMD EPYC, Intel Xeon).", "rev-vdW-DF2 relaxation, 2 runs (75 atoms): 182 to 572 s each on 8 vCPUs (AMD EPYC, Intel Xeon).", "rev-vdW-DF2 single point, 2 runs (75 atoms): 110 to 292 s each on 8 vCPUs (AMD EPYC, Intel Xeon).", "vdW-DF2 relaxation, 2 runs (75 atoms): 780 to 798 s each on 8 vCPUs (AMD EPYC, Intel Xeon).", "vdW-DF2 single point, 2 runs (75 atoms): 124 to 170 s each on 8 vCPUs (AMD EPYC)."]}